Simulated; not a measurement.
{"formula": "Ac2AlVO6", "space_group": "C2/m", "property": "effective masses", "method": {"name": "r²SCAN+U without spin–orbit coupling or phonons, as the bare bands' conductivity masses, averaged over each edge's carriers at 300 K", "program": "The DFT code and BoltzTraP2 26.3.1"}, "notes": ["A carrier's mass is the harmonic mean over directions.", "The distance to the next band is the least at one k-point, among the states within 0.1 eV of the edge.", "The moments are held in their order, which a real crystal may have lost at 300 K. Another order, even of nearly the same energy, can halve or double a heavy mass.", "Values are capped at 50 mₑ. A heavier mass is only rough, and the interpolation's noise can make it far too light.", "These masses can depend strongly on the U, and with the same U two codes differed by a quarter in one of our tests. Real carriers in such a crystal may hop as small polarons, which are left out.", "The remaining notes are on the crystal's structure and ground state.", "In our tests on oxides, the gap in r²SCAN with a U missed measured ones by 0.5 eV on average, and was about as often too wide as too narrow.", "r²SCAN+U can choose the wrong magnetic order, or give one to a crystal that really has none."], "caution": "Some of these results are doubtful; see the notes after them.", "structure": {"cell": {"a": 9.674, "b": 5.503, "c": 5.508, "beta": 124.71}, "sites": [["Al", "2a", 0, 0, 0], ["Ac", "4i", 0.25, 0, 0.7501], ["V", "2d", 0, 0.5, 0.5], ["O", "4i", 0.2401, 0, 0.2549], ["O", "8j", 0.0074, 0.2454, 0.762]], "relaxed_in": "r²SCAN+U (U = 1 eV on V)", "starting_structure": "a calculated one from the Alexandria database"}, "values": {"electron_mass_mₑ": 2.0, "electron_masses_by_direction_mₑ": {"along b": 1.3, "along c": 1.3, "normal to the bc plane": "over 50"}, "electron_density_of_states_mass_mₑ": 3.2, "effective_density_of_conduction_states_at_300_K_per_cm3": 1.4e+20, "distance_to_the_next_conduction_band_of_its_spin_eV": 1.12, "hole_mass_mₑ": 12, "hole_masses_by_direction_mₑ": {"at 2° from the normal to the bc plane": 9.3, "at 2° from c": 13, "along b": 14}, "hole_density_of_states_mass_mₑ": 12, "effective_density_of_valence_states_at_300_K_per_cm3": 1e+21, "distance_to_the_next_valence_band_of_its_spin_eV": 0.0}, "ground_state": {"method": "r²SCAN+U", "program": "dft", "energy_above_hull_meV_per_atom": 2, "magnetic_order": "antiferromagnetic"}, "notes_on_the_results": {"notes": ["Electrons: 1.29 mₑ along b, 1.32 along c and 440 normal to the bc plane, with a harmonic mean of 1.95. Their density-of-states mass, with all bands and valleys, is 3.21 mₑ. At the edge's own wavevector, the next band of its spin lies 1.13 eV higher. Among the states within 0.1 eV of the edge, that vertical distance falls to about 1.12 eV.", "Two bands of one spin meet at the valence top, to within 5 meV.", "The gap of these bands, 1.25 eV, is well under HSE06's, 2.69, but HSE06 can overstate the gaps of such compounds, so either may be the nearer.", "The magnetic cell is twice as large as the crystal's primitive cell. That folds the bands, so the next band can be the same one, brought from another wavevector."], "on_the_method": {"known_error": "We have no test on magnets or on bands as narrow as its holes', whose masses depend strongly on the functional and the U, and whose real carriers often hop as small polarons."}}, "run_times": {"this_property": ["r²SCAN+U single point with band energies, 5 runs (20 atoms, 150 k-points, spin-polarised): from 26 s (bands at 67 k-points) to 3.1 min (bands at 320 k-points) on 16 vCPUs, summing to 8.4 min.", "BoltzTraP2, band interpolation and Boltzmann transport (20 atoms, 6 bands, 578 irreducible k-points): 6 s on 4 vCPUs (AMD EPYC).", "Together these used 2.3 vCPU-hours."]}}